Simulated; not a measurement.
{"material": "amorphous SiO₂/largely crystalline HfO₂ with an oxide layer of 75% Sc and 25% Ge", "family": "dipole layers between amorphous silica and largely crystalline hafnia", "design": {"dopant": "Ge", "codopant": "Sc", "share": 75}, "added_cations_1e14_per_cm2": {"Ge": 1.81, "Sc": 5.44}, "method": "Learned potentials made this structure. NEP89 quenched the two films, and PET-MAD relaxed them, and then, with every mass set to 25 u, melted the middle of the stack at 5000 K, held it at 3200 K for 4.5 ps, cooled it to 1400 K in 9 ps and then to 100 K, and relaxed it. r²SCAN at 500 eV (PAW, Γ point, dipole correction) then relaxed it for up to 12 steps, towards 0.12 eV/Å. Atoms tagged 0 stayed where the potentials put them, and those tagged 2 moved as one body. The undoped stacks' and crystalline oxides' values were calculated beforehand in the DFT code, with the same PAW files. A threshold shift is the vacuum step of a blank, which is the same stack with a layer of HfO₂, less this stack's.", "check_against_measurements": "This method missed its check: for six elements, differences between mean shifts were 0.32 V off, where 0.25 was allowed and predicting no change gives 0.44. That supports a large change's direction, and not its size. The other quantities are unchecked. No measured shift was compared for Ge. Measured with Sc alone, in other stacks: −0.05 V for a whole film of its oxide, with fixed charge taken out (Adachi et al., ECS Transactions 11(4), 157, 2007).", "limits": "There is no silicon channel, gate metal or fixed charge, and the layer was put at the interface by hand. The potentials have no explicit long-range electrostatics. PET-MAD's energies favour large dipoles more than r²SCAN's do, so it probably exaggerates differences between layers. The slab's free faces can set its gap. The melt's height is fixed by an assumed volume for each oxide, which the added thickness mostly repeats.", "note": "This is one small glass. Its step scatters from glass to glass by 0.6 to 1.2 V, depending on the layer, so only the mean of many is a prediction. A state's shares are as the DFT code divides it among the atoms, and another division would give other shares.", "zero_of_the_shifts": "The blank only adds HfO₂ to HfO₂, which should shift nothing, yet its vacuum step lies 0.26 ± 0.05 V from that of the stack with no layer, for an unknown cause. So the zero of these shifts is unsure by about that much, and those from the blank were mostly more negative than the measured ones. This layer's mean shift is negative from the blank and positive from the stack with no layer, so the calculation doesn't show which way it moves a threshold.", "threshold_shift_of_all_cells_V": {"mean": -0.05, "standard_error": 0.074, "cells": 128, "mean_from_the_stack_with_no_layer": 0.215}, "r2SCAN": {"vacuum_step_hafnia_less_silica_eV": -1.832, "slab_gap_eV": 4.13, "highest_filled_state_shares": {"O": 0.95, "Si": 0.04, "Hf": 0.0, "Sc": 0.01, "Ge": 0.0}, "lowest_empty_state_shares": {"O": 0.26, "Si": 0.01, "Hf": 0.11, "Sc": 0.61, "Ge": 0.01}, "threshold_shift_V": 0.45, "largest_force_left_eV_per_angstrom": 0.115, "dopants": {"Ge": {"effective_coordination_number": 3.97, "oxygen_bond_angstrom": 1.741, "share_of_its_oxygens_on_Si": 0.38, "share_of_its_oxygens_on_Hf": 0.38}, "Sc": {"effective_coordination_number": 4.74, "oxygen_bond_angstrom": 2.083, "share_of_its_oxygens_on_Si": 0.36, "share_of_its_oxygens_on_Hf": 0.6}}, "Si_O_Si_bridges": 41, "oxygens_on_one_Si": 14, "O_O_bonds": 0}, "structure_from_the_learned_potentials": {"cell_angstrom": [10.5, 10.5, 29.0], "elements": "O O O O O O O O Si O Si O O O Si O Si O O Si O Si O O Si Si Si O O O Si O O O Si O Si O O O Si O O O O O O O O Si Si Si Si O Si O O O O Si O O Si O Si O Si O O O Si Si Hf O O Hf Hf O O O O Hf O O O O O Hf O Hf O O O O Hf O O Hf O Hf O Hf O O O O O O Hf O O O O Hf Hf Hf O Hf O O Hf O O O Hf O Hf O O O Hf Hf O O Hf O Hf O O O Hf O Hf O Sc Ge Ge Sc Sc O O O O O O O O O Sc O Sc O Sc O O", "tags": "001010101101101100101000000111100101010101101000101000101111001110101011212122221212212111121121211212122211222212112122112122122122112111121211111111111111111111111", "positions_angstrom": [[5.346, 7.885, 5.62], [6.791, 5.822, 6.02], [7.504, 0.897, 13.197], [0.037, 2.566, 6.836], [9.132, 7.306, 10.656], [3.437, 4.273, 8.255], [8.531, 5.467, 12.368], [1.665, 0.792, 5.867], [4.389, 10.382, 13.379], [6.86, 10.109, 10.923], [1.586, 2.216, 6.63], [7.308, 5.366, 10.019], [1.925, 9.37, 17.846], [2.336, 8.826, 7.366], [7.602, 9.891, 9.387], [1.874, 3.604, 10.165], [7.77, 0.373, 6.468], [4.191, 5.452, 5.996], [8.17, 2.967, 11.775], [1.474, 7.513, 7.842], [5.623, 2.419, 11.936], [8.383, 5.905, 6.29], [7.542, 0.557, 8.064], [5.347, 9.317, 7.816], [9.937, 8.491, 6.08], [5.214, 8.133, 8.931], [2.143, 9.734, 6.005], [2.125, 5.004, 12.636], [6.665, 7.345, 11.814], [4.089, 8.427, 10.002], [0.219, 2.477, 15.558], [5.153, 6.782, 8.015], [8.458, 3.424, 8.155], [2.889, 2.612, 12.265], [2.932, 2.97, 9.07], [4.039, 0.326, 11.859], [5.375, 6.476, 6.418], [4.528, 0.587, 16.736], [8.534, 5.994, 7.915], [4.469, 1.236, 14.239], [9.028, 3.075, 6.657], [6.826, 3.256, 14.076], [9.661, 4.525, 10.145], [8.937, 9.77, 6.169], [3.363, 9.346, 14.068], [9.098, 7.178, 5.543], [3.725, 9.862, 5.564], [1.899, 6.135, 7.063], [9.154, 9.883, 9.771], [8.52, 4.809, 9.025], [7.874, 6.46, 11.095], [2.922, 4.879, 6.824], [5.168, 9.394, 6.187], [10.449, 7.977, 7.534], [6.893, 9.02, 12.142], [0.84, 8.941, 5.301], [6.85, 8.369, 9.276], [0.196, 3.506, 12.224], [1.603, 9.185, 11.202], [1.761, 3.684, 11.794], [6.382, 10.398, 5.754], [2.355, 1.893, 8.016], [2.616, 8.066, 10.635], [4.058, 2.192, 9.92], [7.011, 2.384, 12.748], [8.192, 1.866, 5.96], [4.158, 1.907, 11.51], [2.261, 3.598, 6.032], [1.805, 7.295, 9.422], [8.988, 4.465, 5.805], [2.154, 6.54, 13.083], [9.299, 4.102, 11.681], [3.973, 2.43, 23.274], [0.905, 8.851, 15.471], [2.684, 4.183, 23.644], [2.805, 9.131, 19.622], [1.307, 4.182, 22.174], [0.185, 9.432, 21.878], [7.965, 5.925, 21.684], [7.959, 9.427, 21.683], [7.664, 4.775, 16.159], [3.969, 9.43, 23.275], [4.92, 3.665, 16.193], [5.438, 5.931, 21.876], [5.123, 7.68, 23.695], [6.938, 2.342, 17.992], [2.711, 9.43, 21.692], [2.167, 5.904, 19.364], [0.783, 7.397, 13.036], [9.442, 5.336, 16.843], [6.065, 5.904, 18.313], [7.929, 7.679, 23.636], [4.618, 2.139, 19.188], [9.462, 0.964, 19.502], [1.306, 7.683, 22.176], [1.384, 7.684, 20.119], [2.678, 0.68, 23.646], [0.538, 0.443, 18.173], [1.253, 6.302, 17.565], [3.975, 5.93, 23.272], [10.242, 1.645, 16.879], [6.558, 4.182, 22.169], [1.715, 0.626, 19.951], [10.37, 7.683, 23.699], [5.125, 4.181, 23.697], [2.681, 7.683, 23.648], [8.991, 4.352, 18.739], [1.369, 4.129, 20.057], [9.218, 9.43, 23.267], [2.715, 5.934, 21.691], [0.187, 2.433, 21.878], [5.434, 9.433, 21.879], [4.204, 7.893, 16.554], [9.22, 2.432, 23.268], [3.571, 2.02, 15.868], [5.682, 0.668, 18.279], [5.121, 0.682, 23.699], [2.707, 2.616, 19.48], [7.928, 0.683, 23.632], [10.368, 0.681, 23.696], [8.525, 8.575, 16.54], [6.864, 7.981, 15.461], [7.931, 4.184, 23.645], [4.666, 9.638, 19.151], [6.551, 0.682, 22.167], [7.962, 2.439, 21.684], [8.231, 9.628, 19.58], [0.19, 5.933, 21.883], [10.372, 4.18, 23.698], [9.288, 6.917, 15.493], [1.304, 0.682, 22.174], [9.219, 5.929, 23.27], [3.541, 4.445, 18.805], [3.121, 7.179, 11.913], [6.554, 7.682, 22.166], [8.691, 6.91, 18.05], [2.13, 7.763, 16.462], [3.665, 7.289, 19.128], [1.733, 2.073, 15.097], [2.713, 2.428, 21.692], [7.684, 5.927, 19.478], [5.435, 2.433, 21.878], [8.204, 2.58, 19.481], [6.99, 7.819, 20.01], [10.016, 8.946, 11.248], [9.054, 0.503, 13.95], [6.238, 4.397, 15.214], [5.43, 3.943, 18.363], [7.87, 6.895, 14.085], [8.286, 8.75, 12.94], [0.095, 4.056, 15.898], [6.954, 0.66, 20.037], [10.32, 10.353, 12.906], [7.037, 9.456, 17.899], [2.254, 1.894, 17.702], [9.649, 2.093, 14.396], [2.838, 6.767, 14.576], [5.662, 9.295, 13.223], [5.393, 7.847, 18.251], [5.882, 5.883, 14.339], [1.348, 9.248, 13.613], [9.675, 9.369, 18.146], [4.853, 7.683, 14.721], [6.75, 4.09, 20.054], [8.779, 10.114, 15.407]]}, "structure_after_r2SCAN": {"cell_angstrom": [10.5, 10.5, 29.0], "elements": "O O O O O O O O Si O Si O O O Si O Si O O Si O Si O O Si Si Si O O O Si O O O Si O Si O O O Si O O O O O O O O Si Si Si Si O Si O O O O Si O O Si O Si O Si O O O Si Si Hf O O Hf Hf O O O O Hf O O O O O Hf O Hf O O O O Hf O O Hf O Hf O Hf O O O O O O Hf O O O O Hf Hf Hf O Hf O O Hf O O O Hf O Hf O O O Hf Hf O O Hf O Hf O O O Hf O Hf O Sc Ge Ge Sc Sc O O O O O O O O O Sc O Sc O Sc O O", "tags": "001010101101101100101000000111100101010101101000101000101111001110101011212122221212212111121121211212122211222212112122112122122122112111121211111111111111111111111", "positions_angstrom": [[5.346, 7.885, 5.62], [6.791, 5.822, 6.02], [7.725, 0.9, 13.1], [0.037, 2.566, 6.836], [9.17, 7.298, 10.609], [3.437, 4.273, 8.255], [8.629, 5.456, 12.32], [1.665, 0.792, 5.867], [4.5, 10.36, 13.337], [6.935, 10.098, 10.912], [1.586, 2.216, 6.63], [7.328, 5.338, 10.036], [2.496, 9.45, 17.706], [2.336, 8.826, 7.366], [7.621, 9.882, 9.356], [1.949, 3.624, 10.206], [7.77, 0.373, 6.468], [4.191, 5.452, 5.996], [8.346, 2.946, 11.643], [1.474, 7.513, 7.842], [5.786, 2.307, 11.749], [8.383, 5.905, 6.29], [7.542, 0.557, 8.064], [5.347, 9.317, 7.816], [9.937, 8.491, 6.08], [5.214, 8.133, 8.931], [2.143, 9.734, 6.005], [2.416, 4.898, 12.763], [6.717, 7.344, 11.768], [4.087, 8.456, 9.983], [0.61, 2.444, 15.45], [5.153, 6.782, 8.015], [8.458, 3.424, 8.155], [3.021, 2.532, 12.221], [2.932, 2.97, 9.07], [4.148, 0.254, 11.805], [5.375, 6.476, 6.418], [5.017, 0.675, 16.599], [8.534, 5.994, 7.915], [4.72, 1.234, 14.122], [9.028, 3.075, 6.657], [6.948, 3.23, 13.87], [9.738, 4.575, 10.078], [8.937, 9.77, 6.169], [3.435, 9.399, 14.081], [9.098, 7.178, 5.543], [3.725, 9.862, 5.564], [1.899, 6.135, 7.063], [9.185, 9.869, 9.702], [8.52, 4.809, 9.025], [7.922, 6.448, 11.076], [2.922, 4.879, 6.824], [5.168, 9.394, 6.187], [10.449, 7.977, 7.534], [7.004, 8.987, 12.106], [0.84, 8.941, 5.301], [6.858, 8.372, 9.257], [0.336, 3.635, 12.225], [1.661, 9.106, 11.265], [1.923, 3.671, 11.836], [6.382, 10.398, 5.754], [2.355, 1.893, 8.016], [2.652, 8.009, 10.623], [4.083, 2.151, 9.855], [7.167, 2.331, 12.57], [8.192, 1.866, 5.96], [4.27, 1.835, 11.425], [2.261, 3.598, 6.032], [1.797, 7.289, 9.421], [8.988, 4.465, 5.805], [2.409, 6.468, 13.104], [9.433, 4.13, 11.614], [4.611, 2.482, 23.122], [0.96, 8.777, 15.529], [3.322, 4.235, 23.492], [3.444, 9.182, 19.465], [1.946, 4.234, 22.023], [0.823, 9.484, 21.726], [8.603, 5.977, 21.532], [8.598, 9.479, 21.531], [8.039, 4.741, 15.85], [4.608, 9.482, 23.123], [5.292, 3.69, 16.106], [6.076, 5.983, 21.725], [5.762, 7.732, 23.544], [7.515, 2.386, 17.804], [3.35, 9.482, 21.54], [2.853, 5.974, 19.246], [1.015, 7.274, 13.135], [9.78, 5.25, 16.604], [6.68, 5.932, 18.148], [8.568, 7.731, 23.484], [5.194, 2.154, 19.012], [10.05, 0.995, 19.405], [1.945, 7.735, 22.024], [2.023, 7.746, 19.97], [3.317, 0.732, 23.494], [1.092, 0.492, 18.084], [1.978, 6.386, 17.466], [4.613, 5.982, 23.12], [10.681, 1.628, 16.794], [7.197, 4.233, 22.018], [2.333, 0.68, 19.82], [11.008, 7.735, 23.548], [5.764, 4.232, 23.545], [3.32, 7.735, 23.496], [9.509, 4.348, 18.519], [1.992, 4.202, 19.92], [9.856, 9.482, 23.115], [3.353, 5.986, 21.539], [0.826, 2.484, 21.726], [6.072, 9.484, 21.728], [4.629, 7.951, 16.461], [9.858, 2.483, 23.116], [3.938, 2.053, 15.778], [6.274, 0.704, 18.052], [5.759, 0.733, 23.547], [3.308, 2.669, 19.356], [8.566, 0.735, 23.48], [11.006, 0.733, 23.544], [9.246, 8.575, 16.377], [7.305, 7.905, 15.503], [8.569, 4.235, 23.493], [5.286, 9.684, 18.949], [7.189, 0.734, 22.015], [8.6, 2.491, 21.532], [8.784, 9.669, 19.423], [0.829, 5.985, 21.731], [11.011, 4.231, 23.546], [9.706, 6.826, 15.299], [1.943, 0.734, 22.022], [9.858, 5.981, 23.118], [4.183, 4.482, 18.73], [3.23, 7.075, 11.824], [7.192, 7.734, 22.014], [9.31, 6.88, 17.862], [2.548, 7.868, 16.333], [4.362, 7.354, 19.075], [2.092, 1.979, 14.977], [3.351, 2.48, 21.541], [8.281, 5.967, 19.32], [6.074, 2.484, 21.727], [8.764, 2.588, 19.317], [7.628, 7.856, 19.855], [10.05, 8.955, 11.17], [9.266, 0.583, 13.886], [6.528, 4.382, 15.04], [6.022, 3.967, 18.223], [8.174, 6.847, 14.073], [8.424, 8.709, 12.849], [0.562, 4.035, 15.772], [7.529, 0.732, 19.867], [10.463, 10.322, 12.85], [7.64, 9.498, 17.744], [2.732, 1.982, 17.583], [9.96, 2.124, 14.339], [3.205, 6.793, 14.519], [5.794, 9.278, 13.222], [6.012, 7.898, 18.003], [6.167, 5.893, 14.244], [1.444, 9.183, 13.574], [10.253, 9.383, 18.045], [5.249, 7.669, 14.663], [7.354, 4.122, 19.906], [8.998, 10.18, 15.318]]}, "run_times": ["melt and quench of 2 cells with the learned potential PET-MAD, 64 runs (165 atoms): 1,991 to 5,880 s each on 4 vCPUs (AMD EPYC, Intel Xeon).", "r²SCAN relaxation, 128 runs (165 atoms): 129 to 1,307 s each on 16 vCPUs (AMD EPYC, Intel Xeon).", "HSE06 single point, 4 runs (165 atoms): 437 to 1,139 s each on 16 vCPUs (AMD EPYC, Intel Xeon)."]}